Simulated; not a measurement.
{"formula": "Mg2TiRh4Sn", "space_group": "P4/mmm", "property": "optical response and colour of a metal", "method": {"name": "r²SCAN", "program": "dft", "known_error": "In our tests on 21 metals, its reflectance near 633 nm missed the measured one by 4 percentage points in the median, but by 19 to 28 in copper, TiN and AuAl₂, and in an earlier test by 38 in VN."}, "notes": ["The spectrum is that of independent particles, without local fields or spin–orbit coupling. The free electrons' damping isn't calculated, but taken as 0.1 eV. The transitions between bands are smeared by 0.1 eV, and their lifetimes, which would smooth peaks and dips, are left out.", "A reflectance is a flat surface's at normal incidence, and the colour is that of its mirror reflection in daylight. They and ε are means over polarisations. The film is free-standing and has that mean ε, and the sunlight is AM1.5G. The sphere is far smaller than the wavelength, and a value for a range is a mean over photon energy.", "The lowest plasmon is taken as the first energy at which ε₁ rises through zero with an ε₂ under 2, or under 5 if that zero is sharp. The strongest peak of energy loss can lie far higher. Over 8 eV ε₁ often grazes zero, so the plasmon can be many eV wide, and another zero could have counted. Its energy hasn't been tested against measurement."], "values": {"unscreened_plasma_energy_of_free_electrons_eV": 3.71, "least_unscreened_plasma_energy_over_polarisations_eV": 3.33, "polarisation_of_plasmon_and_onset": "along c", "lowest_plasmon_eV": 15.88, "interband_onset_eV": null, "reflectance_percent": {"450 nm": 51, "550 nm": 54, "633 nm": 50, "650 nm": 50}, "permittivity_at_633_nm": {"ε1": 9.2, "ε2": 21}, "interband_ε2": {"0.5 eV": 24, "0.75 eV": 28, "1 eV": 26, "1.25 eV": 24, "1.5 eV": 22, "2 eV": 21, "3 eV": 18, "5 eV": 8.8}, "colour_CIELAB": {"L*": 78, "a*": -2, "b*": 2, "C*": 3}, "sunlight_absorbed_by_an_opaque_piece_percent": 47, "daylight_through_a_10_nm_film_percent": 19, "width_of_hyperbolic_range_eV": 0.0, "absorption_of_a_small_sphere_in_water_um2_per_um3": {"400 to 700 nm": 12, "700 to 1350 nm": 5.0}, "mean_interband_ε2_from_800_to_2500_nm": 25}, "structure": {"cell": {"a": 4.359, "c": 6.314}, "sites": [["Mg", "1a", 0, 0, 0], ["Mg", "1d", 0.5, 0.5, 0.5], ["Ti", "1b", 0, 0, 0.5], ["Rh", "4i", 0, 0.5, 0.2571], ["Sn", "1c", 0.5, 0.5, 0]], "relaxed_in": "r²SCAN", "starting_structure": "a calculated one from the Open Quantum Materials Database"}, "ground_state": {"method": "r²SCAN", "program": "dft", "energy_above_hull_meV_per_atom": 3, "magnetic_order": "none"}, "notes_on_the_results": {"notes": ["The free electrons' plasma energy is 3.71 eV (3.3 across c and 4.4 along c). The plasmon is given for light polarised along c, where the crystal conducts best. That polarisation's ε₁ first rises through zero at 1.01 eV, but with an ε₂ of 17 that is too damped to count as a plasmon. The lowest zero that is sharp, or has little loss, is the plasmon at 15.88 eV.", "Up to 8 eV, the mean ε₂ of the transitions between bands has local peaks of 28 at 0.7 eV and 24 at 2.2 eV. For light polarised along c, the ε₂ of the transitions between bands is already over 1 at 0.3 eV, the lowest energy that is looked at, so no onset is given. A clear window, in which it stays under 1 just above the plasmon, is looked for only where the plasmon lies under 5 eV.", "The absorption of a small sphere of it in water has no strong, clear peak between 0.5 and 5 eV, but rises to 59 μm² per μm³ by 5 eV. The sphere's plasmon needs ε₁ near −3.5 and a small ε₂.", "From 0.54 eV to 1.00 eV, ε₁ is negative for one polarisation and positive for another, and that is the widest of several such stretches. But to count as hyperbolic it has to be larger in size than ε₂ in both, and no such range is 0.05 eV wide. Within that stretch it comes nearest at 0.84 eV, where ε is 13 + 31i across c and −9.8 + 23i along c."]}, "run_times": {"this_property": ["r²SCAN single point with independent-particle optics (8 atoms, 490 k-points, 245-point k-mesh for the optics, 120 bands, k·p interpolation between the k-points): 61 s on 4 vCPUs (AMD EPYC)."]}}